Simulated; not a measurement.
{"formula": "Ca2AgGe", "space_group": "Fm-3m", "property": "Bader charges", "method": {"name": "r²SCAN, with Bader's analysis of the density", "program": "our DFT code", "known_error": "In our tests on over 100 crystals, our DFT code's and VASP's mean charges of an element differed by 0.01 e in the median, and by about 0.3 e at most, in perchlorates, where our DFT code's match a calculation with all the electrons."}, "notes": ["A Bader charge is not an oxidation state: in a salt it's usually smaller, and in an alloy it also counts how the atoms share the space.", "Our own script averages the atoms' charges, and gives any maximum of the density on a bond between two like atoms of a non-metal or metalloid to those atoms.", "Electrons between the atoms, as in an electride, count as an atom's unless the density has a maximum there."], "structure": {"cell": {"a": 7.265}, "sites": [["Ca", "8c", 0.25, 0.25, 0.25], ["Ag", "4a", 0, 0, 0], ["Ge", "4b", 0.5, 0.5, 0.5]], "relaxed_in": "r²SCAN", "starting_structure": "a calculated one from the Alexandria database"}, "values": {"mean_charges_e": {"Ca": 1.35, "Ag": -0.96, "Ge": -1.74}, "mean_basin_volumes_Å3": {"Ca": 14.4, "Ag": 30.5, "Ge": 36.6}}, "ground_state": {"method": "r²SCAN", "program": "our DFT code", "energy_above_hull_meV_per_atom": 47, "magnetic_order": "none"}, "run_times": {"this_property": ["Our DFT code, r²SCAN single point with Bader charges (4 atoms, 13×13×13 k-mesh): 9 s on 4 vCPUs (AMD EPYC)."]}}